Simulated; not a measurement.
{"formula": "BaCa3Pt", "space_group": "Pmn2_1", "property": "orbital make-up of the electronic states", "method": {"name": "r²SCAN+rVV10, with Löwdin's projections of the states", "program": "our DFT code", "known_error": "In our tests on 61 crystals, our DFT code and VASP agreed within 0.05 eV on a centre and 1 point on a share nine times in ten, but another choice of orbitals often changes a share by 10 to 60% of itself, and typically moves a centre by 0.1 eV, or by 0.3 for an early metal's d and 0.7 for a metal's p."}, "notes": ["Our DFT code projects the states on free atoms' orbitals, made orthogonal by Löwdin's method, and our own script averages over energy, so counts and shares are approximate.", "A shell's centre is the mean energy of the middle 80% of its filled states, over all its element's atoms, and its marks are the means around their 10% and 90% points. Its count includes its share of the bonds, so a formally empty shell has one too.", "Energies are from the Fermi level, and states are counted down to −12 eV, or −17 for Ba 5p. A shell may have gaps between its marks, so its centre is a mean and needn't be a level. Weight in a distant band can pull a mark far out, and the centre too.", "Densities of states are of both spins, and are converged to about 5%, except beside narrow peaks and in dips. Those at the Fermi level are averaged over about 0.1 eV, so beside a steep edge they take in its tail.", "The rest of the states lies in shells that aren't named, such as most elements' outer s, or in no orbital, as between the atoms. Most metals' empty p shells aren't projected on, so their neighbours' counts and shares take in part of that weight.", "The empty d shells of Ba and Ca are projected on for the shares, and not for the counts.", "The d shells of Ba and Ca are wide enough to take in part of the neighbours' states, so their weight at the Fermi level can be too high.", "These states are calculated without spin–orbit coupling, which would split Ba 5p and Pt 5d."], "values": {"filled_shells": {"Ba 5p": {"electrons_per_atom": 6.0, "centre_eV": -14.35, "lower_mark_eV": -14.4, "upper_mark_eV": -14.3}, "Pt 5d": {"electrons_per_atom": 9.5, "centre_eV": -3.32, "lower_mark_eV": -3.4, "upper_mark_eV": -3.2}}, "states_at_the_fermi_level_per_eV_per_atom": 0.6, "mean_states_per_eV_per_atom_in_ranges_from_the_fermi_level": {"−1.5 to 0 eV": 0.56, "−0.3 to 0 eV": 0.5, "0 to 0.3 eV": 1.03, "0 to 1.5 eV": 1.09}, "shares_at_the_fermi_level_percent": {"Ba 5d": 35, "Ca 3d": 35, "Pt 5d": 1, "the rest": 29}, "states_at_the_fermi_level_per_eV_per_atom_of_its_element": {"Ba 5d": 1.05, "Ca 3d": 0.35, "Pt 5d": 0.044}}, "structure": {"cell": {"a": 8.151, "b": 7.145, "c": 6.767}, "sites": [["Ba", "2a", 0, 0.16, 0], ["Ca", "2a", 0, 0.8201, 0.4905], ["Ca", "4b", 0.2479, 0.3468, 0.4912], ["Pt", "2a", 0, 0.5112, 0.2453]], "relaxed_in": "r²SCAN+rVV10", "starting_structure": "a calculated one from the Alexandria database"}, "ground_state": {"method": "r²SCAN+rVV10", "program": "our DFT code", "energy_above_hull_meV_per_atom": 40, "magnetic_order": "none"}, "notes_on_the_results": {"notes": ["Within 1.5 eV of the Fermi level the density of states, per eV and atom and averaged over about 0.1 eV, is highest (1.39) at +1.30 eV. Within 1.5 eV of the Fermi level it is lowest (0.39) at −1.35 eV."]}, "run_times": {"this_property": ["Our DFT code, r²SCAN+rVV10 single point with density of states, 2 runs (10 atoms, 150 k-points, 720-point k-mesh for the density of states): 58 to 82 s each on 16 vCPUs.", "Of these, the runs added for the analysis of the shells (methods run: r²SCAN+rVV10) used 15 vCPU-minutes.", "Of these, the runs added for the analysis of the Fermi level (methods run: r²SCAN+rVV10) used 22 vCPU-minutes.", "A calculation may also rest on runs that weren't added for it."]}}